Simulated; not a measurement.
{"formula": "K3AsS4", "space_group": "Pnma", "property": "band gap", "method": {"name": "HSE06, without phonons or spin–orbit coupling, but for the values that name the coupling", "program": "dft", "known_error": "In our tests on 150 semiconductors to which it gave 1 to 4 eV, HSE06 missed the measured gap by 0.3 eV on average, and was up to about 1 eV too narrow in ionic ones."}, "values": {"band_gap_eV": 3.31, "gap_type": "direct", "valence_top_at": "Γ", "conduction_bottom_at": "Γ", "least_direct_gap_eV": 3.31, "band_gap_with_spin_orbit_eV": 3.31}, "structure": {"cell": {"a": 9.045, "b": 10.523, "c": 9.244}, "sites": [["K", "4c", 0.1406, 0.25, 0.0842], ["K", "8d", 0.0554, 0.5435, 0.299], ["As", "4c", 0.2198, 0.25, 0.5209], ["S", "4c", 0.0043, 0.25, 0.4142], ["S", "4c", 0.1896, 0.25, 0.7536], ["S", "8d", 0.161, 0.5793, 0.9617]], "relaxed_in": "r²SCAN+rVV10", "starting_structure": "a calculated one from the Materials Project"}, "ground_state": {"method": "r²SCAN+rVV10", "program": "dft", "energy_above_hull_meV_per_atom": 0, "band_gap_eV": 2.53, "magnetic_order": "none"}, "notes_on_the_results": {"notes": ["Spin–orbit coupling doesn't change the gap in r²SCAN on this structure, and so is taken not to change HSE06's.", "The remaining notes are on the crystal's structure and ground state.", "The crystal's relaxation began in space group Pna2_1 with 32 atoms in the primitive cell, and ended within 0.03 Å of the higher symmetry of space group Pnma.", "An estimate puts this formula's other structure higher. It rests on a stored DFT result in the DFT code's r²SCAN, shifted by a fit to the scale of the DFT code's r²SCAN+rVV10. Only the shift depends on a structure that a learned potential relaxed."]}, "run_times": {"this_property": ["HSE06 single point with band energies (32 atoms, 12 k-points, bands at 6 k-points): 32 s on 32 vCPUs (AMD EPYC).", "r²SCAN single point (32 atoms, 3×3×3 k-mesh): 26 s on 4 vCPUs (AMD EPYC).", "r²SCAN single point (32 atoms, 54 k-points): 17 s on 16 vCPUs (AMD EPYC).", "r²SCAN single point with band energies, 2 runs (32 atoms, 3×3×3 k-mesh): 11 s (bands at 4 k-points) and 30 s (bands at 47 k-points) on 16 vCPUs (AMD EPYC).", "r²SCAN+SOC single point with band energies (32 atoms, 3×3×3 k-mesh, with a search for the band edges over many further k-points): 46 s on 16 vCPUs (AMD EPYC).", "Together these used 47 vCPU-minutes.", "Of these, the runs added for a study of the band edges with spin–orbit coupling (methods run: r²SCAN, r²SCAN+SOC) used 29 vCPU-minutes.", "A calculation may also rest on runs that weren't added for it."]}}